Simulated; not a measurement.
{"formula": "CeLuCu2O2S2", "space_group": "P4mm", "property": "band gap", "method": {"name": "HSE06, without phonons or spin–orbit coupling", "program": "dft", "known_error": "We have no test on such magnets, and in our tests on 44 magnetic insulators of 3d metals HSE06 missed the measured gap by 0.7 eV on average."}, "notes": ["Whether the gap is direct is judged in the zone of the magnetic cell, which is twice as large as the crystal's primitive cell and folds its bands.", "The remaining notes are on the crystal's structure and ground state.", "r²SCAN leaves the 4f electron of trivalent Ce at the Fermi level, which can make an insulator a metal. A partly filled 4f shell has several states in r²SCAN, and a calculation can end in one that is up to 0.1 eV per atom above the lowest. r²SCAN binds monovalent Cu in oxides too weakly against divalent Cu and the metal, by about 0.1 eV for each Cu atom in our test against measurement. So it makes Cu₂O unstable against CuO and Cu, though the real one is stable.", "r²SCAN can choose the wrong magnetic order, or give one to a crystal that really has none."], "caution": "The crystal's structure or ground state is in some doubt; see the notes after the results.", "values": {"band_gap_eV": 2.33, "gap_type": "direct", "least_direct_gap_eV": 2.33, "sizes_of_the_largest_moments_within_atomic_spheres_μB": {"Ce": 0.92}}, "structure": {"cell": {"a": 3.836, "c": 8.392}, "sites": [["Ce", "1a", 0, 0, 0], ["Lu", "1b", 0.5, 0.5, 0.2831], ["Cu", "2c", 0.5, 0, 0.6392], ["O", "2c", 0.5, 0, 0.1579], ["S", "1a", 0, 0, 0.4729], ["S", "1b", 0.5, 0.5, 0.8133]], "relaxed_in": "r²SCAN", "starting_structure": "a calculated one from the Open Quantum Materials Database"}, "ground_state": {"method": "r²SCAN", "program": "dft", "energy_above_hull_meV_per_atom": 75, "band_gap_eV": 0.6, "magnetic_order": "antiferromagnetic", "kind_of_order_is_decided_in_this_method": false}, "notes_on_the_results": {"notes": ["The remaining notes are on the crystal's structure and ground state.", "The magnetic order is undecided, since the states that were compared may fill their orbitals differently."]}, "run_times": {"this_property": ["HSE06 single point with band energies, with its SCF unconverged, 2 runs (16 atoms, 32 k-points, bands at 2 k-points, spin-polarised): 1.9 to 2.5 min each on 16 vCPUs (Intel Xeon).", "PBEsol+U single point, 2 runs (16 atoms, 9 k-points, spin-polarised): 13 to 17 s each on 4 vCPUs (Intel Xeon).", "PBEsol+U search for the lowest filling of the orbitals (16 atoms, 9 k-points, spin-polarised, light settings): 89 s on 4 vCPUs (Intel Xeon).", "HSE06 single point with band energies (16 atoms, 32 k-points, bands at 2 k-points, spin-polarised): 8.0 min on 16 vCPUs (Intel Xeon).", "Together these used 3.4 vCPU-hours."]}}